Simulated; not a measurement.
{"formula": "Ca3MoO6", "space_group": "P2_1/c", "property": "electric field gradients and quadrupole couplings", "method": {"name": "r²SCAN", "program": "dft", "known_error": "In our tests on 74 crystals, 83 quadrupole couplings of various elements lay typically 10% from the measured ones, and within 25% four times in five, though small ones can be far off."}, "notes": ["The gradients are for atoms at rest. Vzz is the tensor's principal value of largest size. A coupling is the size of eQVzz/h, for the isotope's tabulated quadrupole moment Q (Stone, IAEA, INDC(NDS)-0833, 2021). A site's number counts its element's sites in the structure's order.", "The remaining notes are on the crystal's structure and ground state.", "The gap in r²SCAN is typically 20 to 30% too narrow, by our tests."], "caution": "Some of these results are doubtful; see the notes after them.", "structure": {"cell": {"a": 5.513, "b": 5.811, "c": 9.677, "beta": 124.51}, "sites": [["Ca", "2a", 0, 0, 0], ["Ca", "4e", 0.2262, 0.0601, 0.7433], ["Mo", "2d", 0.5, 0, 0.5], ["O", "4e", 0.1657, 0.1753, 0.4492], ["O", "4e", 0.2607, 0.725, 0.4279], ["O", "4e", 0.3914, 0.054, 0.2753]], "relaxed_in": "r²SCAN", "starting_structure": "a calculated one from the Alexandria database"}, "values": {"sites": {"Ca1": {"Vzz_1e21_V_per_m2": -1.56, "asymmetry": 0.62, "isotope": "43Ca", "quadrupole_coupling_size_MHz": 1.54, "highest_NQR_line_MHz": 0.317}, "Ca2": {"Vzz_1e21_V_per_m2": -2.75, "asymmetry": 0.82, "isotope": "43Ca", "quadrupole_coupling_size_MHz": 2.71, "highest_NQR_line_MHz": 0.54}, "Mo": {"Vzz_1e21_V_per_m2": -2.52, "asymmetry": 0.69, "isotope": "95Mo", "quadrupole_coupling_size_MHz": 1.34, "highest_NQR_line_MHz": 0.373}, "O1": {"Vzz_1e21_V_per_m2": 1.23, "asymmetry": 0.62, "Vzz_axis": "at 82° to its shortest bond (to Mo)", "isotope": "17O", "quadrupole_coupling_size_MHz": 0.762, "highest_NQR_line_MHz": 0.215}, "O2": {"Vzz_1e21_V_per_m2": -1.57, "asymmetry": 0.13, "Vzz_axis": "at 87° to its shortest bond (to Mo)", "isotope": "17O", "quadrupole_coupling_size_MHz": 0.971, "highest_NQR_line_MHz": 0.29}, "O3": {"Vzz_1e21_V_per_m2": 0.92, "asymmetry": 0.58, "Vzz_axis": "towards a neighbouring Mo", "isotope": "17O", "quadrupole_coupling_size_MHz": 0.571, "highest_NQR_line_MHz": 0.162}}}, "ground_state": {"method": "r²SCAN", "program": "dft", "energy_above_hull_meV_per_atom": 8, "magnetic_order": "none"}, "notes_on_the_results": {"notes": ["By Löwdin's projections, O1's p orbital along the axis of Vzz holds 1.64 electrons, and the two across it 1.65 each on average; O2's p orbital along the axis of Vzz holds 1.68 electrons, and the two across it 1.64 each on average; O3's p orbital along the axis of Vzz holds 1.63 electrons, and the two across it 1.66 each on average. These counts move charge from anions to cations, so they compare only between sites with like neighbours, and to about 0.03 electron. In our tests an imbalance of under 0.2 electron followed the gradient poorly.", "Where the asymmetry is near 1, Vzz's sign and axis say little.", "The remaining notes are on the crystal's structure and ground state.", "The crystal lies 8 meV per atom above another structure of this formula, one from Alexandria in space group R-3."]}, "run_times": {"this_property": ["r²SCAN single point with electric field gradients (20 atoms, 150 k-points): 9 s on 16 vCPUs (AMD EPYC).", "r²SCAN single point (20 atoms, 150 k-points): 11 s on 16 vCPUs (AMD EPYC).", "Together these used 5.3 vCPU-minutes."]}}